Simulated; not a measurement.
{"formula": "CeNpAsO", "space_group": "P2_1", "property": "plasma frequency and Fermi velocity", "method": {"name": "r²SCAN+rVV10", "program": "The DFT code and BoltzTraP2 26.3.1", "known_error": "In our tests on 28 metals, its plasma frequencies missed the measured ones by 13% in the median and were mostly too high, most of all in the magnets Fe and FeSn, at 1.7 and 2.6 times the measured."}, "notes": ["BoltzTraP2 interpolated the bands from 833 irreducible k-points. The sums over the Fermi surface are at 300 K, without spin–orbit coupling. The plasma frequency is Drude's, unscreened. All electrons are taken to have one mean free path λ, which isn't calculated. Correlations that make electrons heavier are left out.", "In reality an actinide's 5f bands are much changed by spin–orbit coupling and by correlation, which are left out, so these figures are only a rough guide wherever those bands reach the Fermi level.", "These are the figures of the magnetic order that is given, and can change much with that order.", "Where Ce's 4f states lie at the Fermi level, their correlation can make the real velocity and plasma frequency far lower.", "The remaining notes are on the crystal's structure and ground state.", "The crystal's relaxation began in space group Pmc2_1 with 8 atoms in the primitive cell, and didn't keep that symmetry.", "r²SCAN leaves the 4f electron of trivalent Ce at the Fermi level, which can make an insulator a metal. A partly filled 4f shell has several states in r²SCAN, and a calculation can end in one that is up to 0.1 eV per atom above the lowest.", "A partly filled 5f shell has several states in r²SCAN, and a calculation can end in one that is up to 0.1 eV per atom above the lowest, with another gap and another ranking of the magnetic orders. In our tests, r²SCAN's volumes for metals with moments on uranium, plutonium or americium ran from 6% too small to 15% too large. An order of the 5f electrons can distort a crystal far more here than it really does: in our tests it strained a cubic one by 3.5%.", "The ground state's moments on neptunium are the spins alone, without the orbital moments that spin–orbit coupling brings. The real moments on neptunium, and their order, may be quite different, and in many such metals they vanish.", "DFT can miss strong correlation in the 5f bands of neptunium, so the real states at the Fermi level may be quite different.", "r²SCAN+rVV10 can give a metal moments that are too large, or that the real one lacks, and can choose the wrong order."], "caution": "The crystal's structure or ground state is in some doubt; see the notes after the results.", "values": {"plasma_frequency_eV": 1.16, "rms_fermi_velocity_1e5_m_per_s": 1.37, "resistivity_times_mean_free_path_1e-16_ohm_m2": 57.3, "lowest_plasma_frequency_eV": 0.91, "highest_plasma_frequency_eV": 1.36, "resistivity_times_mean_free_path_along_best_axis_1e-16_ohm_m2": 41.0, "resistivity_times_mean_free_path_along_worst_axis_1e-16_ohm_m2": 88.1, "spin_polarisation_of_current_percent": 8}, "structure": {"cell": {"a": 4.064, "b": 6.104, "c": 7.974, "beta": 104.26}, "sites": [["Ce", "2a", 0.1725, 0, 0.3385], ["Np", "2a", 0.435, 0.934, 0.8873], ["As", "2a", 0.1887, 0.5001, 0.3703], ["O", "2a", 0.4174, 0.575, 0.8364]], "relaxed_in": "r²SCAN+rVV10", "starting_structure": "a calculated one from the Open Quantum Materials Database"}, "ground_state": {"method": "r²SCAN+rVV10", "program": "dft", "energy_above_hull_meV_per_atom": 163, "magnetic_order": "ferromagnetic"}, "notes_on_the_results": {"notes": ["The plasma frequency is 1.36 eV along b, 1.18 at 2° from the normal to the ab plane and 0.91 at 2° from a, with a root mean square of 1.16.", "The resistivity times λ is 41.0 × 10⁻¹⁶ Ω m² along b, 60.4 at 2° from the normal to the ab plane and 88.1 at 2° from a, with a harmonic mean of 57.3.", "The mean plasma frequency is 0.86 eV for the majority spin and 0.79 eV for the minority spin, which add in squares. In these sums the two spins have 0.48 and 0.18 states per eV and atom, with root-mean-square velocities of 1.19 and 1.76 × 10⁵ m/s. With one relaxation time, the current's spin polarisation is 8%, in favour of the majority spin.", "The remaining notes are on the crystal's structure and ground state.", "Relaxing the crystal in its magnetic order failed or led to another order, so its structure is not its own minimum."]}, "run_times": {"this_property": ["r²SCAN+rVV10 single point with band energies, 6 runs (8 atoms, 480 k-points, spin-polarised): from 18 min (bands at 320 k-points) to 29 min (bands at 322 k-points) on 16 vCPUs (Intel Xeon), summing to 2.3 h.", "BoltzTraP2, band interpolation and Boltzmann transport, 3 runs (8 atoms): from 3 s (9 bands, 322 irreducible k-points) to 6 s (9 bands, 126 irreducible k-points) on 4 vCPUs (AMD EPYC), summing to 14 s.", "Together these used 36 vCPU-hours."]}}